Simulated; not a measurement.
{"formula": "V3Zn2C", "space_group": "P4_132", "property": "electric field gradients and quadrupole couplings", "method": {"name": "r²SCAN", "program": "dft", "known_error": "In our tests on 74 crystals, 83 quadrupole couplings of various elements lay typically 10% from the measured ones, and within 25% four times in five, though small ones can be far off."}, "notes": ["The gradients are for atoms at rest. Vzz is the tensor's principal value of largest size. A coupling is the size of eQVzz/h, for the isotope's tabulated quadrupole moment Q (Stone, IAEA, INDC(NDS)-0833, 2021)."], "caution": "Some of these results are doubtful; see the notes after them.", "values": {"sites": {"V": {"Vzz_1e21_V_per_m2": 8.99, "asymmetry": 0.86, "Vzz_axis": "at 79° to its shortest bond (to C)", "isotope": "51V", "quadrupole_coupling_size_MHz": 11.3, "highest_NQR_line_MHz": 2.23}, "Zn": {"Vzz_1e21_V_per_m2": -2.21, "asymmetry": 0.0, "isotope": "67Zn", "quadrupole_coupling_size_MHz": 6.53, "highest_NQR_line_MHz": 1.96}, "C": {"Vzz_1e21_V_per_m2": -0.48, "asymmetry": 0.0}}}, "structure": {"cell": {"a": 6.583}, "sites": [["V", "12d", 0.125, 0.2118, 0.4618], ["Zn", "8c", 0.0722, 0.0722, 0.0722], ["C", "4a", 0.375, 0.375, 0.375]], "relaxed_in": "r²SCAN", "starting_structure": "a calculated one from the Alexandria database"}, "ground_state": {"method": "r²SCAN", "program": "dft", "energy_above_hull_meV_per_atom": 9, "magnetic_order": "none"}, "notes_on_the_results": {"notes": ["By Löwdin's projections, V's d orbitals hold 4.03 electrons, and dxy + dx²−y² − (dxz + dyz)/2 − dz² is +0.15, with z along the axis of Vzz. These counts move charge from anions to cations, so they compare only between sites with like neighbours, and to about 0.03 electron. A positive imbalance makes Vzz more positive, but uneven p orbitals, which aren't counted, often outweigh it.", "At Zn and C, a coarser mesh of k-points may change the gradient by up to a quarter, or by 0.04 × 10²¹ V/m² where it is small.", "Where the asymmetry is near 1, Vzz's sign and axis say little."]}, "run_times": {"this_property": ["r²SCAN single point with electric field gradients, 2 runs (24 atoms): 20 s (500 k-points) and 22 s (686 k-points) on 16 vCPUs.", "r²SCAN single point (24 atoms, 500 k-points): 21 s on 16 vCPUs (AMD EPYC).", "Together these used 17 vCPU-minutes."]}}